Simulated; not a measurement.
{"formula": "Ba5La3Ga4O16", "space_group": "P1", "property": "band gap", "method": {"name": "HSE06, without phonons or spin–orbit coupling", "program": "dft", "known_error": "In our tests HSE06 and r²SCAN disagreed on which magnets are half-metals, as on Co₂MnSi and Co₂FeSi, and we have no test of one spin's gap against measurement."}, "notes": ["HSE06 exaggerates a metal's splitting of the spins, and can make a half-metal of one that really has no such gap, or no moments.", "The calculation keeps the crystal's symmetry, so it could miss a gap that needs orbitals or charges to order, or atoms to pair.", "The remaining notes are on the crystal's structure and ground state.", "Without a U, r²SCAN can turn an insulating oxide or halide with moments into a metal.", "r²SCAN can give a metal moments that are too large, or that the real one lacks, and can choose the wrong order."], "caution": "The crystal's structure or ground state is in some doubt; see the notes after the results.", "structure": {"cell": {"a": 5.948, "b": 7.382, "c": 10.101, "alpha": 89.68, "beta": 89.59, "gamma": 89.6}, "sites": [["Ba", "1a", 0, 0, 0], ["Ba", "1a", 0.007, 0.1579, 0.3802], ["Ba", "1a", 0.4775, 0.8269, 0.4903], ["Ba", "1a", 0.5029, 0.3317, 0.1563], ["Ba", "1a", 0.9758, 0.5003, 0.6527], ["La", "1a", 0.4692, 0.6647, 0.8718], ["La", "1a", 0.5058, 0.1669, 0.7784], ["La", "1a", 0.9761, 0.6561, 0.272], ["Ga", "1a", 0.0011, 0.4505, 0.9864], ["Ga", "1a", 0.4775, 0.3929, 0.4939], ["Ga", "1a", 0.5031, 0.8721, 0.1542], ["Ga", "1a", 0.9745, 0.942, 0.6688], ["O", "1a", 0.1264, 0.6704, 0.0291], ["O", "1a", 0.2342, 0.3604, 0.8805], ["O", "1a", 0.2496, 0.9009, 0.2547], ["O", "1a", 0.2405, 0.9055, 0.7572], ["O", "1a", 0.2494, 0.4861, 0.3894], ["O", "1a", 0.394, 0.1622, 0.5385], ["O", "1a", 0.4845, 0.518, 0.6529], ["O", "1a", 0.4862, 0.0189, 1.0045], ["O", "1a", 0.6261, 0.6533, 0.1018], ["O", "1a", 0.7393, 0.9441, 0.259], ["O", "1a", 0.7415, 0.4025, 0.8942], ["O", "1a", 0.7303, 0.4528, 0.399], ["O", "1a", 0.7481, 0.8549, 0.7786], ["O", "1a", 0.8634, 0.172, 0.6406], ["O", "1a", 0.9785, 0.8152, 0.511], ["O", "1a", 0.9881, 0.3281, 0.1459]], "relaxed_in": "r²SCAN", "starting_structure": "a calculated one from the Materials Project"}, "values": {"band_gap_eV": 0.0, "gap_of_one_spin_eV": 5.65, "sizes_of_the_largest_moments_within_atomic_spheres_μB": {"O": 0.32}}, "ground_state": {"method": "r²SCAN", "program": "dft", "energy_above_hull_meV_per_atom": 38, "band_gap_eV": 0.0, "magnetic_order": "ferromagnetic", "kind_of_order_is_decided_in_this_method": false}, "notes_on_the_results": {"notes": ["It is a half-metal in HSE06: the majority spin has a gap of 5.65 eV, with the Fermi level about 0.2 eV above the gap's lower edge.", "In r²SCAN it isn't a half-metal.", "The remaining notes are on the crystal's structure and ground state.", "The magnetic order is undecided, since a rougher run with opposed spins, which are slight within the atomic spheres, ended near or below parallel spins and wasn't followed up.", "The ground state's Fermi level lies about 0.1 eV below a gap of about 4.7 eV, with 1 hole between them for every 28 atoms. A functional without exact exchange, or a high symmetry, can spread out a carrier that the real crystal traps."]}, "run_times": {"this_property": ["HSE06 single point with band energies (28 atoms, 40 k-points, bands at 9 k-points, spin-polarised): 3.3 min on 32 vCPUs (AMD EPYC)."]}}